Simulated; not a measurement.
{"series": "H, at the dangling bond that H152 leaves in a stack of Si₃N₄ on the polar faces of Al₀.₂₅Ga₀.₇₅N, and in stacks of the same bonding, by the channel's share of Al", "what_changes": "the channel's share of Al", "about": "These values are gathered from the members' own records, and the series may have further members that aren't given here. A pair of members is compared in the methods that have both. The methods disagree on it if two put it in opposite orders, each by more than any stated margin, and it's otherwise too close to tell if one is within that margin. Signs are counted likewise. A percentage is null where the mean size is within the margin. Agreement between methods doesn't show that they're right.", "quantities": [{"quantity": "the binding energy against the free atoms or radicals, in eV, with the Fermi level at mid-gap in the material that each member names", "methods_and_checks": [{"for": ["0%: a dangling bond on N, backed by two Si and one Ga, with GaN"], "about": "Plane-wave PAW DFT, with waves that fade out about a cutoff of 510 eV and end at 561, the one k-point (¼, ¼, ¼) and 0.01 eV of Gaussian smearing. The meta-GGA r²SCAN and the screened hybrid HSE06 each relaxed all the atoms, at a fixed lattice. The learned potential PET-MAD proposed the forms. Each defect is in its lowest held charge, and a group such as OH is whole unless a note says otherwise. A layer's band edges are calculated apart, in the same functional on a k-mesh, and lined up by the potential at its inner atoms. They are the bulk material's, and lack a thin layer's confinement, though a monolayer's are those of the lone sheet. A crystal's have r²SCAN's shift from spin–orbit coupling, which nothing else has, and a glass's lie in the tails of its bands. Against 10 measured activation energies of H₂'s reaction with dangling bonds and of the H's loss, with zero-point terms, HSE06 was 0.35 eV off on average (16% of their size). That missed our marks, but beat predicting no change between like cases. The others' mean misses were: HISS 0.36 eV (17%), r²SCAN 0.39 eV (18%). At the Si and Ge of a channel, its barriers counted from H₂ in the gas were on average 0.33 eV too low (21%), and its energies to free an H atom 0.48 eV too high (18%). Some of the measured barriers count from H₂ dissolved in the oxide, which could move that first error by 0.1 eV (6%) either way. Those are all in Si, SiGe, SiC or SiO₂, and no other material's, passivant's or step's energy was checked. r²SCAN's anharmonic X–H stretches were on average 2.6% from 12 measured ones, some of them on free surfaces. That failed our check, as it did no better between like cases than predicting no change. Against 10 measured levels of dangling bonds at Si and SiC under SiO₂, HSE06 was 0.58 eV off on average (28% of the gap). That failed our check, as it did no better between like cases than predicting no change. On Si its +1/0 levels were on average 0.31 eV too low (28%), and its 0/−1 levels 0.13 eV too high (12%). On SiC those of a C adatom over a second-layer C, which may not be the measured centre, were 2.01 eV too high (62%). On the hollow site, which was tried afterwards, its +1/0 level was 0.43 eV too low (13%), and its 0/−1 level 0.92 eV too high (28%). Against 46 measured levels of main-group defects in bulk crystals, placed in the middle of such stacks' channels, HSE06 gave a value for 43, and was 0.13 eV off on average (7% of the gap). That missed our marks, but beat predicting no change between like cases. Against 24 measured levels of transition metals placed likewise, HSE06 was 0.18 eV off on average (13% of the gap). That passed our check. Against 9 measured levels in insulators, which are less surely assigned, HSE06 gave a value for 7, and was 0.54 eV off on average (8% of the insulator's calculated gap), mostly too low. That missed our marks, but beat predicting no change between like cases. Against 36 measured valence offsets at insulators, HSE06 was 0.73 eV off on average (36% of their size), mostly too low. That missed our marks, but beat predicting no change between like cases. HSE06's isotropic hyperfine couplings were a median of 22% from 9 measured ones. That missed our marks, but beat predicting no change between like cases. For Si₃N₄ on the polar faces of GaN, the HSE06 barrier for holes from amorphous Si₃N₄ into GaN, at its (0001) face, is 0.10 eV (23%) over the median of 4 laboratories' measurements, which span 1.6 eV. For Si₃N₄ on the polar faces of GaN, the HSE06 barrier for holes from GaN into amorphous Si₃N₄, at its (000-1) face, is 0.51 eV (11% of the latter layer's calculated gap) under the median of 2 laboratories' measurements. At the nitride's K centre (a dangling bond on Si with three N behind it), HSE06 had the neutral's spin on that Si, as measured, at 6 of 6 sites, and the measured negative U at 2 of 6 sites (with no value at 1). The mean of its two levels was 1.22 eV too low (27% of the gap). This is no independent check. "}, {"for": ["25%: a dangling bond on N, backed by two Si and one Ga, with Al₀.₂₅Ga₀.₇₅N"], "about": "Plane-wave PAW DFT, with waves that fade out about a cutoff of 510 eV and end at 561, the one k-point (¼, ¼, ¼) and 0.01 eV of Gaussian smearing. The meta-GGA r²SCAN and the screened hybrid HSE06 each relaxed all the atoms, at a fixed lattice. The learned potential PET-MAD proposed the forms. Each defect is in its lowest held charge, and a group such as OH is whole unless a note says otherwise. A layer's band edges are calculated apart, in the same functional on a k-mesh, and lined up by the potential at its inner atoms. They are the bulk material's, and lack a thin layer's confinement, though a monolayer's are those of the lone sheet. A crystal's have r²SCAN's shift from spin–orbit coupling, which nothing else has, and a glass's lie in the tails of its bands. Against 10 measured activation energies of H₂'s reaction with dangling bonds and of the H's loss, with zero-point terms, HSE06 was 0.35 eV off on average (16% of their size). That missed our marks, but beat predicting no change between like cases. The others' mean misses were: HISS 0.36 eV (17%), r²SCAN 0.39 eV (18%). At the Si and Ge of a channel, its barriers counted from H₂ in the gas were on average 0.33 eV too low (21%), and its energies to free an H atom 0.48 eV too high (18%). Some of the measured barriers count from H₂ dissolved in the oxide, which could move that first error by 0.1 eV (6%) either way. Those are all in Si, SiGe, SiC or SiO₂, and no other material's, passivant's or step's energy was checked. r²SCAN's anharmonic X–H stretches were on average 2.6% from 12 measured ones, some of them on free surfaces. That failed our check, as it did no better between like cases than predicting no change. Against 10 measured levels of dangling bonds at Si and SiC under SiO₂, HSE06 was 0.58 eV off on average (28% of the gap). That failed our check, as it did no better between like cases than predicting no change. On Si its +1/0 levels were on average 0.31 eV too low (28%), and its 0/−1 levels 0.13 eV too high (12%). On SiC those of a C adatom over a second-layer C, which may not be the measured centre, were 2.01 eV too high (62%). On the hollow site, which was tried afterwards, its +1/0 level was 0.43 eV too low (13%), and its 0/−1 level 0.92 eV too high (28%). Against 46 measured levels of main-group defects in bulk crystals, placed in the middle of such stacks' channels, HSE06 gave a value for 43, and was 0.13 eV off on average (7% of the gap). That missed our marks, but beat predicting no change between like cases. Against 24 measured levels of transition metals placed likewise, HSE06 was 0.18 eV off on average (13% of the gap). That passed our check. Against 9 measured levels in insulators, which are less surely assigned, HSE06 gave a value for 7, and was 0.54 eV off on average (8% of the insulator's calculated gap), mostly too low. That missed our marks, but beat predicting no change between like cases. Against 36 measured valence offsets at insulators, HSE06 was 0.73 eV off on average (36% of their size), mostly too low. That missed our marks, but beat predicting no change between like cases. HSE06's isotropic hyperfine couplings were a median of 22% from 9 measured ones. That missed our marks, but beat predicting no change between like cases. For Si₃N₄ on the polar faces of Al₀.₂₅Ga₀.₇₅N, the HSE06 barrier for holes from Al₀.₂₅Ga₀.₇₅N into amorphous Si₃N₄, at its (0001) face, is 0.83 eV (19% of the latter layer's calculated gap) under one laboratory's measurement. For Si₃N₄ on the polar faces of Al₀.₂₅Ga₀.₇₅N, the HSE06 barrier for electrons from Al₀.₂₅Ga₀.₇₅N into amorphous Si₃N₄, at its (0001) face, is 0.70 eV (94%) over one laboratory's measurement. At the nitride's K centre (a dangling bond on Si with three N behind it), HSE06 had the neutral's spin on that Si, as measured, at 6 of 6 sites, and the measured negative U at 2 of 6 sites (with no value at 1). The mean of its two levels was 1.22 eV too low (27% of the gap). This is no independent check. "}], "members": [{"member": "0%: a dangling bond on N, backed by two Si and one Ga, with GaN", "note": "At mid-gap HSE06 has the charge −1 when bare, and 0 with the passivant. At the valence edge the capped site is only metastable, as HSE06 puts it 2.83 eV over the bare defect and a separate proton. The energies given are the capped site's, and no form with the H as a proton beside the bare defect is counted.", "HSE06": 4.13, "HISS": 4.22, "r²SCAN": 3.99}, {"member": "25%: a dangling bond on N, backed by two Si and one Ga, with Al₀.₂₅Ga₀.₇₅N", "note": "At mid-gap HSE06 has the charge −1 when bare, and 0 with the passivant. ", "HSE06": 4.07, "HISS": 4.16, "r²SCAN": 3.92}], "agreement": {"margin": 0.05, "all methods": {"on_each_member's_sign": {"agree": 2, "disagree": 0}, "on_each_pair's_order": {"agree": 1, "disagree": 0}}, "HISS against HSE06": {"on_each_member's_sign": {"agree": 2, "disagree": 0}, "on_each_pair's_order": {"agree": 1, "disagree": 0}, "mean_difference": 0.09, "mean_absolute_difference_as_percent_of_the_mean_size": 2.2, "mean_absolute_difference_in_changes_between_members_as_percent_of_their_mean_size": 0.0}, "r²SCAN against HSE06": {"on_each_member's_sign": {"agree": 2, "disagree": 0}, "on_each_pair's_order": {"agree": 1, "disagree": 0}, "mean_difference": -0.145, "mean_absolute_difference_as_percent_of_the_mean_size": 3.5, "mean_absolute_difference_in_changes_between_members_as_percent_of_their_mean_size": 16.7}}}, {"quantity": "the energy that passivation takes up, in eV, with atoms exchanged with their elements and the Fermi level at mid-gap in the material that each member names", "methods_and_checks": [{"for": ["0%: a dangling bond on N, backed by two Si and one Ga, with GaN"], "about": "Plane-wave PAW DFT, with waves that fade out about a cutoff of 510 eV and end at 561, the one k-point (¼, ¼, ¼) and 0.01 eV of Gaussian smearing. The meta-GGA r²SCAN and the screened hybrid HSE06 each relaxed all the atoms, at a fixed lattice. The learned potential PET-MAD proposed the forms. Each defect is in its lowest held charge, and a group such as OH is whole unless a note says otherwise. A layer's band edges are calculated apart, in the same functional on a k-mesh, and lined up by the potential at its inner atoms. They are the bulk material's, and lack a thin layer's confinement, though a monolayer's are those of the lone sheet. A crystal's have r²SCAN's shift from spin–orbit coupling, which nothing else has, and a glass's lie in the tails of its bands. Against 10 measured activation energies of H₂'s reaction with dangling bonds and of the H's loss, with zero-point terms, HSE06 was 0.35 eV off on average (16% of their size). That missed our marks, but beat predicting no change between like cases. The others' mean misses were: HISS 0.36 eV (17%), r²SCAN 0.39 eV (18%). At the Si and Ge of a channel, its barriers counted from H₂ in the gas were on average 0.33 eV too low (21%), and its energies to free an H atom 0.48 eV too high (18%). Some of the measured barriers count from H₂ dissolved in the oxide, which could move that first error by 0.1 eV (6%) either way. Those are all in Si, SiGe, SiC or SiO₂, and no other material's, passivant's or step's energy was checked. r²SCAN's anharmonic X–H stretches were on average 2.6% from 12 measured ones, some of them on free surfaces. That failed our check, as it did no better between like cases than predicting no change. Against 10 measured levels of dangling bonds at Si and SiC under SiO₂, HSE06 was 0.58 eV off on average (28% of the gap). That failed our check, as it did no better between like cases than predicting no change. On Si its +1/0 levels were on average 0.31 eV too low (28%), and its 0/−1 levels 0.13 eV too high (12%). On SiC those of a C adatom over a second-layer C, which may not be the measured centre, were 2.01 eV too high (62%). On the hollow site, which was tried afterwards, its +1/0 level was 0.43 eV too low (13%), and its 0/−1 level 0.92 eV too high (28%). Against 46 measured levels of main-group defects in bulk crystals, placed in the middle of such stacks' channels, HSE06 gave a value for 43, and was 0.13 eV off on average (7% of the gap). That missed our marks, but beat predicting no change between like cases. Against 24 measured levels of transition metals placed likewise, HSE06 was 0.18 eV off on average (13% of the gap). That passed our check. Against 9 measured levels in insulators, which are less surely assigned, HSE06 gave a value for 7, and was 0.54 eV off on average (8% of the insulator's calculated gap), mostly too low. That missed our marks, but beat predicting no change between like cases. Against 36 measured valence offsets at insulators, HSE06 was 0.73 eV off on average (36% of their size), mostly too low. That missed our marks, but beat predicting no change between like cases. HSE06's isotropic hyperfine couplings were a median of 22% from 9 measured ones. That missed our marks, but beat predicting no change between like cases. For Si₃N₄ on the polar faces of GaN, the HSE06 barrier for holes from amorphous Si₃N₄ into GaN, at its (0001) face, is 0.10 eV (23%) over the median of 4 laboratories' measurements, which span 1.6 eV. For Si₃N₄ on the polar faces of GaN, the HSE06 barrier for holes from GaN into amorphous Si₃N₄, at its (000-1) face, is 0.51 eV (11% of the latter layer's calculated gap) under the median of 2 laboratories' measurements. At the nitride's K centre (a dangling bond on Si with three N behind it), HSE06 had the neutral's spin on that Si, as measured, at 6 of 6 sites, and the measured negative U at 2 of 6 sites (with no value at 1). The mean of its two levels was 1.22 eV too low (27% of the gap). This is no independent check. "}, {"for": ["25%: a dangling bond on N, backed by two Si and one Ga, with Al₀.₂₅Ga₀.₇₅N"], "about": "Plane-wave PAW DFT, with waves that fade out about a cutoff of 510 eV and end at 561, the one k-point (¼, ¼, ¼) and 0.01 eV of Gaussian smearing. The meta-GGA r²SCAN and the screened hybrid HSE06 each relaxed all the atoms, at a fixed lattice. The learned potential PET-MAD proposed the forms. Each defect is in its lowest held charge, and a group such as OH is whole unless a note says otherwise. A layer's band edges are calculated apart, in the same functional on a k-mesh, and lined up by the potential at its inner atoms. They are the bulk material's, and lack a thin layer's confinement, though a monolayer's are those of the lone sheet. A crystal's have r²SCAN's shift from spin–orbit coupling, which nothing else has, and a glass's lie in the tails of its bands. Against 10 measured activation energies of H₂'s reaction with dangling bonds and of the H's loss, with zero-point terms, HSE06 was 0.35 eV off on average (16% of their size). That missed our marks, but beat predicting no change between like cases. The others' mean misses were: HISS 0.36 eV (17%), r²SCAN 0.39 eV (18%). At the Si and Ge of a channel, its barriers counted from H₂ in the gas were on average 0.33 eV too low (21%), and its energies to free an H atom 0.48 eV too high (18%). Some of the measured barriers count from H₂ dissolved in the oxide, which could move that first error by 0.1 eV (6%) either way. Those are all in Si, SiGe, SiC or SiO₂, and no other material's, passivant's or step's energy was checked. r²SCAN's anharmonic X–H stretches were on average 2.6% from 12 measured ones, some of them on free surfaces. That failed our check, as it did no better between like cases than predicting no change. Against 10 measured levels of dangling bonds at Si and SiC under SiO₂, HSE06 was 0.58 eV off on average (28% of the gap). That failed our check, as it did no better between like cases than predicting no change. On Si its +1/0 levels were on average 0.31 eV too low (28%), and its 0/−1 levels 0.13 eV too high (12%). On SiC those of a C adatom over a second-layer C, which may not be the measured centre, were 2.01 eV too high (62%). On the hollow site, which was tried afterwards, its +1/0 level was 0.43 eV too low (13%), and its 0/−1 level 0.92 eV too high (28%). Against 46 measured levels of main-group defects in bulk crystals, placed in the middle of such stacks' channels, HSE06 gave a value for 43, and was 0.13 eV off on average (7% of the gap). That missed our marks, but beat predicting no change between like cases. Against 24 measured levels of transition metals placed likewise, HSE06 was 0.18 eV off on average (13% of the gap). That passed our check. Against 9 measured levels in insulators, which are less surely assigned, HSE06 gave a value for 7, and was 0.54 eV off on average (8% of the insulator's calculated gap), mostly too low. That missed our marks, but beat predicting no change between like cases. Against 36 measured valence offsets at insulators, HSE06 was 0.73 eV off on average (36% of their size), mostly too low. That missed our marks, but beat predicting no change between like cases. HSE06's isotropic hyperfine couplings were a median of 22% from 9 measured ones. That missed our marks, but beat predicting no change between like cases. For Si₃N₄ on the polar faces of Al₀.₂₅Ga₀.₇₅N, the HSE06 barrier for holes from Al₀.₂₅Ga₀.₇₅N into amorphous Si₃N₄, at its (0001) face, is 0.83 eV (19% of the latter layer's calculated gap) under one laboratory's measurement. For Si₃N₄ on the polar faces of Al₀.₂₅Ga₀.₇₅N, the HSE06 barrier for electrons from Al₀.₂₅Ga₀.₇₅N into amorphous Si₃N₄, at its (0001) face, is 0.70 eV (94%) over one laboratory's measurement. At the nitride's K centre (a dangling bond on Si with three N behind it), HSE06 had the neutral's spin on that Si, as measured, at 6 of 6 sites, and the measured negative U at 2 of 6 sites (with no value at 1). The mean of its two levels was 1.22 eV too low (27% of the gap). This is no independent check. "}], "members": [{"member": "0%: a dangling bond on N, backed by two Si and one Ga, with GaN", "note": "At mid-gap HSE06 has the charge −1 when bare, and 0 with the passivant. At the valence edge the capped site is only metastable, as HSE06 puts it 2.83 eV over the bare defect and a separate proton. The energies given are the capped site's, and no form with the H as a proton beside the bare defect is counted.", "HSE06": -1.87, "HISS": -1.96, "r²SCAN": -1.66}, {"member": "25%: a dangling bond on N, backed by two Si and one Ga, with Al₀.₂₅Ga₀.₇₅N", "note": "At mid-gap HSE06 has the charge −1 when bare, and 0 with the passivant. ", "HSE06": -1.81, "HISS": -1.9, "r²SCAN": -1.58}], "agreement": {"margin": 0.05, "all methods": {"on_each_member's_sign": {"agree": 2, "disagree": 0}, "on_each_pair's_order": {"agree": 1, "disagree": 0}}, "HISS against HSE06": {"on_each_member's_sign": {"agree": 2, "disagree": 0}, "on_each_pair's_order": {"agree": 1, "disagree": 0}, "mean_difference": -0.09, "mean_absolute_difference_as_percent_of_the_mean_size": 4.9, "mean_absolute_difference_in_changes_between_members_as_percent_of_their_mean_size": 0.0}, "r²SCAN against HSE06": {"on_each_member's_sign": {"agree": 2, "disagree": 0}, "on_each_pair's_order": {"agree": 1, "disagree": 0}, "mean_difference": 0.22, "mean_absolute_difference_as_percent_of_the_mean_size": 12.0, "mean_absolute_difference_in_changes_between_members_as_percent_of_their_mean_size": 33.3}}}]}